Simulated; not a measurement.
{"formula": "LiTl(SeO4)2", "space_group": "C2/m", "property": "refractive index and optical absorption", "method": {"name": "r²SCAN by independent particles, moved to HSE06's gap, without excitons, local fields, phonons or spin–orbit coupling", "program": "dft", "known_error": "In our tests on 54 crystals with direct gaps over 1.2 eV, it missed the refractive index measured below the gap by 3% on average, while Abbe numbers were about a quarter too high, and absorption near the edge was often only half the measured."}, "notes": ["If p, d or f levels of Tl form a band edge, spin–orbit coupling mixes them, which can brighten a weak or forbidden transition, though not one that parity forbids, and can shrink the spread between polarisations.", "The onsets share the error of HSE06's gap. In our tests on 150 semiconductors to which it gave 1 to 4 eV, HSE06 missed the measured gap by 0.3 eV on average, and was up to about 1 eV too narrow in ionic ones.", "The remaining notes are on the crystal's structure and ground state.", "The gap in r²SCAN is typically 20 to 30% too narrow, by our tests."], "caution": "Some of these results are doubtful; see the notes after them.", "structure": {"cell": {"a": 8.347, "b": 5.599, "c": 6.838, "beta": 91.46}, "sites": [["Li", "2a", 0, 0, 0], ["Tl", "2c", 0, 0, 0.5], ["Se", "4i", 0.3522, 0, 0.244], ["O", "4i", 0.2343, 0, 0.0556], ["O", "4i", 0.2633, 0, 0.4592], ["O", "8j", 0.0289, 0.2601, 0.7557]], "relaxed_in": "r²SCAN", "starting_structure": "a calculated one, made by putting other elements into a structure from the Materials Project or the Crystallography Open Database and relaxing it with the learned potential PET-OMat"}, "values": {"refractive_index_at_long_wavelengths": 1.86, "electronic_permittivity": 3.46, "refractive_index_at_589_nm": 1.91, "refractive_index_at_589_nm_by_polarisation": {"along b": 1.89, "at 36° from a": 1.89, "at 37° from c": 1.93}, "birefringence_at_long_wavelengths": 0.047, "birefringence_at_589_nm": 0.045, "abbe_number": 26, "onset_of_direct_absorption_at_1_per_μm_eV": 4.06, "onset_above_band_gap_eV": 0.89, "onset_of_direct_absorption_at_10_per_μm_eV": 4.53, "direct_absorption_at_589_nm_per_μm": 0, "efficiency_of_an_ideal_solar_cell_0.5_μm_thick_by_direct_absorption_percent": 0.9}, "ground_state": {"method": "r²SCAN", "program": "dft", "energy_above_hull_meV_per_atom": 0, "magnetic_order": "none"}, "notes_on_the_results": {"notes": ["Every transition is moved up by 1.13 eV, which makes the least direct gap 3.24 eV, as in HSE06. The band gap in HSE06 is 3.17 eV, and without phonons nothing is absorbed between the two.", "The transition across r²SCAN's least direct gap, at Γ, is weak: its Kane energy 2|p|²/m is 0.15 eV, as a mean over polarisations. The first transition at that point whose mean Kane energy is 1 eV or more lies 1.02 eV higher.", "Direct absorption that is under 1 per μm, but can still matter in a thick piece, begins at the least direct gap of 3.24 eV.", "Some polarisation reaches 1 per μm at 3.31 eV, but from 3.77 to 3.93 eV none does, and only at 4.20 eV do they all. The first polarisation lies along b and the last nearly perpendicular to the ab plane, 90° apart. In between, the strongest absorption falls back to 0.89 per μm, at 3.86 eV.", "Up to 10 eV, the mean ε₂, smoothed by 0.1 eV, has peaks of 2.6 at 5.3 eV and 2.8 at 8.0 eV.", "Sunlight (AM1.5G) offers 1.1 mA/cm² above the band gap of 3.17 eV, of which a film 500 nm thick on a mirror, with no reflection at its front, absorbs 0.3 by direct transitions. With only the radiative loss of a perfect absorber with that gap, a film's efficiency would be 0.9%.", "A weaker band lies below the main absorption, and the onset at 1 per μm may be either's."]}, "run_times": {"this_property": ["HSE06 single point with band energies (12 atoms, 75 k-points, bands at 5 k-points): 30 s on 16 vCPUs (Intel Xeon).", "r²SCAN single point with independent-particle optics (12 atoms, 100 k-points, 50-point k-mesh for the optics, 84 bands, k·p interpolation between the k-points): 70 s on 4 vCPUs (Intel Xeon).", "r²SCAN single point with independent-particle optics (12 atoms, 100 k-points, 1 k-point for the optics, 18 empty bands): 24 s on 4 vCPUs (Intel Xeon).", "Together these used 14 vCPU-minutes."]}}